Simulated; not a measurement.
{"property": "core-level binding energies and their shifts (XPS)", "surface": "bare Ru(0001)", "species": "Si2Cl6 (hexachlorodisilane), after a reaction on the surface. It is split into ClSi (bonded to the surface's Ru), 3 × Cl (bonded to the surface's Ru) and Cl2Si (bonded to the surface's Ru). Within the adsorbate 1 Si–Si and 3 Si–Cl bonds opened.", "structure_from": "r²SCAN+rVV10 in our DFT code relaxed it, after a search with a learned potential. That search was for the whole adsorbate and met this product on the way, so other products may lie lower, and the barrier to it wasn't calculated. In that functional it lies at -6.68 eV from the clean slab and the free adsorbate.", "series": ["Core levels of the products of the adsorption of Si2Cl6 on the close-packed faces of bare metals, changing the metal", "Core levels of the products of the adsorption of Si2Cl6 on the metals, nitrides and oxides that meet in selective deposition, changing the surface", "Core levels of the products of the adsorption of Si2Cl6 on Ru(0001), changing how the surface is ended"], "slab": "The slab was cut from the bulk crystal, with 4 atomic layers. The lowest 2 are held at the bulk's places. Here its cell has 64 Ru, 2 Si and 6 Cl in all, on 1.01 nm², which makes 0.99 of the added species per nm².", "definition": "A binding energy is the energy that takes one electron out of that atom's core shell, with the other electrons relaxed and the nuclei held, as in the main line of an X-ray photoelectron spectrum (XPS). It counts from the Fermi level. For a shift from a gas, the clean face's work function is added. A shift is this line less the other, so that a positive one is a higher binding energy. Its initial-state part is the change in the depth of the shell's Kohn–Sham level without a hole, and its final-state part is the rest, which is negative where the hole is better screened. Satellites, multiplets and vibrations are left out.", "method": "Plane-wave PAW DFT in VASP 6.6.1, in r²SCAN, RPBE and PBEsol, all on that one structure, with a cutoff of 450 eV, real-space projectors, Gaussian smearing of 0.15 eV, a shifted 3×3 mesh, and the Coulomb kernel cut off across the vacuum. The PAW files are Ru, Si_GW and Cl_GW. Each energy is the difference of two self-consistent total energies, with and without the hole (ΔSCF). The hole is spherical and has no spin, and the rest of the core is frozen. The runs have no spin. The electron goes to the Fermi level. Our own classical correction, for a charge and its mirror image with the calculated dipole, takes out the repulsion of the hole's periodic images. Charges are Bader's, from critic2, and count the hole's own. They're only a rough guide to a shift, since a hole makes its atom's basin swell, and the border between two atoms of one element moves easily. So a species' gain of Bader electrons overstates what the hole draws from the slab, most of all where its atom is bonded to the surface. A bond here is a distance within about 0.4 Å of the sum of two covalent radii.", "scale": "The calculation gives only differences, so each functional is made to match one measured line of each element, which no shift depends on: Si 2p3/2 at 107.1 eV in SiH4 gas (our estimate from the 107.3 eV that Ozaki et al., 2016 give for Si 2p, which we take for the doublet's centre); Cl 2p3/2 at 207.39 eV in HCl gas (as given by Beach, 1985); Ru 3d5/2 at 280 eV from the Fermi level in ruthenium (as given by the X-Ray Data Booklet).", "known_errors": "Our lab check was on faces of metals, clean and with atoms or small molecules. r²SCAN missed 19 measured shifts of the substrate's own top atoms by 0.07 eV on average, or 20% of their mean size (RPBE by 0.06 eV and PBEsol by 0.06 eV), and by 0.1 at most, and had the right sign in 15 of the 15 of 0.2 eV or more. It missed 34 binding energies by 0.20 eV on average, or 0.05% (RPBE by 0.26 eV and PBEsol by 0.27 eV), and by 0.7 at most. In a change of those from one species or surface to another it missed by 0.29 eV, or 23% of the changes' mean size. That met our own marks. It had no case like this one, with such a species on this sort of substrate, so these values' errors may be larger. On the molecules by which we chose the PAW files, r²SCAN's shifts differed on average from those of all-electron PySCF, whose whole core relaxes, by 0.18 eV for Si (7%; 6 molecules; 0.11 eV in the final-state part alone), 0.09 eV for Cl (3%; 7 molecules; 0.03 eV in the final-state part alone) and 0.34 eV for Ru (5%; 3 molecules; 0.07 eV in the final-state part alone). In tests on Al, Cu or Ru, a line moved by 0.02 eV on average and 0.07 at most with the holes twice as far apart, at the same coverage (6 holes, in PBEsol); by 0.01 eV on average and 0.02 at most with a finer k-mesh (6 holes, in PBEsol); by 0.04 eV on average and 0.14 at most with a cutoff of 600 eV and exact projectors (6 holes, in r²SCAN). At the top of a tall species the holes' distance moved one by 0.11 eV. No thicker slab of a metal was tested. No shift of a surface species from a free molecule was checked against measurements, and such a one also has the error of the face's vacuum level. The lines are for this coverage, and include the field of the species in the other cells. In three PBEsol tests outside metals, a quarter of the coverage moved a line by 0.14 to 0.37 eV, or 14 to 27% of the species' change to the vacuum level. A line also depends on its structure: bonds 0.02 Å shorter moved one molecule's Hf 4f by 0.22 eV.", "substrate": {"about": "Its own lines are of a hole in a supercell of 96 atoms of the bulk crystal, at the slab's calculated lattice. The scales' crystals have lattices of their own, so even a pure metal's line can differ a little from the one that sets its scale.", "binding_energy_eV": {"Ru 3d5/2": {"r²SCAN": 279.99, "RPBE": 280.0, "PBEsol": 279.99}}, "clean_face's_work_function_eV": {"r²SCAN": 5.05, "RPBE": 4.87, "PBEsol": 5.17}, "work_function_with_the_species_in_r²SCAN_eV": 4.98}, "lines": [{"line": "Si 2p3/2", "atom": "Si1", "which_is": "Si in ClSi, bonded to Cl, and to 3 Ru of the surface", "atoms_like_it_with_itself": 1, "bond_lengths_ang": {"Cl": [2.04], "surface Ru": [2.25, 2.36, 2.45]}, "height_over_the_clean_face's_outermost_heavy_atom_ang": 1.8, "binding_energy_eV": {"r²SCAN": 99.83, "RPBE": 99.86, "PBEsol": 99.97}, "shifts": [{"from": "free Si2Cl6's Si bonded to 3 Cl and Si", "eV": {"r²SCAN": -4.3, "RPBE": -4.23, "PBEsol": -3.91}, "initial-state_part_in_r²SCAN_eV": -1.28, "final-state_part_in_r²SCAN_eV": -3.02}], "in_r²SCAN": {"bader_charge_without_and_with_the_hole_e": [1.31, 0.43], "species'_gain_of_bader_electrons_with_the_hole": 1.62, "correction_for_the_hole's_images_already_included_eV": 0.0}}, {"line": "Cl 2p3/2", "atom": "Cl2", "which_is": "Cl, bonded to 3 Ru of the surface", "atoms_like_it_with_itself": 3, "bond_lengths_ang": {"surface Ru": [2.4, 2.47, 2.56]}, "height_over_the_clean_face's_outermost_heavy_atom_ang": 2.0, "binding_energy_eV": {"r²SCAN": 198.88, "RPBE": 198.94, "PBEsol": 199.02}, "shifts": [{"from": "free Si2Cl6's Cl bonded to Si", "eV": {"r²SCAN": -2.53, "RPBE": -2.52, "PBEsol": -2.23}, "initial-state_part_in_r²SCAN_eV": 0.71, "final-state_part_in_r²SCAN_eV": -3.24}], "in_r²SCAN": {"bader_charge_without_and_with_the_hole_e": [-0.45, -0.02], "species'_gain_of_bader_electrons_with_the_hole": 0.71, "range_of_the_like_atoms'_initial-state_shifts_from_this_one_eV": [-0.16, 0.2], "correction_for_the_hole's_images_already_included_eV": 0.0}}, {"line": "Si 2p3/2", "atom": "Si3", "which_is": "Si in Cl2Si, bonded to 2 Cl, and to 3 Ru of the surface", "atoms_like_it_with_itself": 1, "bond_lengths_ang": {"Cl": [2.06, 2.18], "surface Ru": [2.28, 2.36, 2.85]}, "height_over_the_clean_face's_outermost_heavy_atom_ang": 2.0, "binding_energy_eV": {"r²SCAN": 100.6, "RPBE": 100.58, "PBEsol": 100.65}, "shifts": [{"from": "free Si2Cl6's Si bonded to 3 Cl and Si", "eV": {"r²SCAN": -3.54, "RPBE": -3.5, "PBEsol": -3.23}, "initial-state_part_in_r²SCAN_eV": -0.76, "final-state_part_in_r²SCAN_eV": -2.78}], "in_r²SCAN": {"bader_charge_without_and_with_the_hole_e": [1.72, 0.81], "species'_gain_of_bader_electrons_with_the_hole": 1.49, "correction_for_the_hole's_images_already_included_eV": 0.0}}, {"line": "Cl 2p3/2", "atom": "Cl4", "which_is": "Cl in Cl2Si, bonded to Si, and to Ru of the surface", "atoms_like_it_with_itself": 1, "bond_lengths_ang": {"Si": [2.18], "surface Ru": [2.55]}, "height_over_the_clean_face's_outermost_heavy_atom_ang": 2.6, "binding_energy_eV": {"r²SCAN": 199.06, "RPBE": 199.06, "PBEsol": 199.08}, "shifts": [{"from": "free Si2Cl6's Cl bonded to Si", "eV": {"r²SCAN": -2.35, "RPBE": -2.4, "PBEsol": -2.17}, "initial-state_part_in_r²SCAN_eV": 0.36, "final-state_part_in_r²SCAN_eV": -2.71}], "in_r²SCAN": {"bader_charge_without_and_with_the_hole_e": [-0.67, -0.08], "species'_gain_of_bader_electrons_with_the_hole": 0.8, "correction_for_the_hole's_images_already_included_eV": -0.01}}, {"line": "Cl 2p3/2", "atom": "Cl5", "which_is": "Cl in Cl2Si, bonded to Si", "atoms_like_it_with_itself": 1, "bond_lengths_ang": {"Si": [2.06]}, "height_over_the_clean_face's_outermost_heavy_atom_ang": 3.7, "binding_energy_eV": {"r²SCAN": 199.06, "RPBE": 199.05, "PBEsol": 199.07}, "shifts": [{"from": "free Si2Cl6's Cl bonded to Si", "eV": {"r²SCAN": -2.35, "RPBE": -2.42, "PBEsol": -2.18}, "initial-state_part_in_r²SCAN_eV": -0.22, "final-state_part_in_r²SCAN_eV": -2.13}], "in_r²SCAN": {"bader_charge_without_and_with_the_hole_e": [-0.74, -0.06], "species'_gain_of_bader_electrons_with_the_hole": 0.95, "correction_for_the_hole's_images_already_included_eV": -0.06}}, {"line": "Cl 2p3/2", "atom": "Cl6", "which_is": "Cl in ClSi, bonded to Si", "atoms_like_it_with_itself": 1, "bond_lengths_ang": {"Si": [2.04]}, "height_over_the_clean_face's_outermost_heavy_atom_ang": 3.8, "binding_energy_eV": {"r²SCAN": 199.27, "RPBE": 199.27, "PBEsol": 199.28}, "shifts": [{"from": "free Si2Cl6's Cl bonded to Si", "eV": {"r²SCAN": -2.14, "RPBE": -2.2, "PBEsol": -1.97}, "initial-state_part_in_r²SCAN_eV": 0.1, "final-state_part_in_r²SCAN_eV": -2.24}], "in_r²SCAN": {"bader_charge_without_and_with_the_hole_e": [-0.74, -0.07], "species'_gain_of_bader_electrons_with_the_hole": 1.02, "correction_for_the_hole's_images_already_included_eV": -0.06}}, {"line": "Ru 3d5/2", "atom": "Ru7", "which_is": "surface Ru bonded to 9 Ru, and to 2 Si of the species", "atoms_like_it_with_itself": 1, "bond_lengths_ang": {"Ru": "2.66 to 2.82", "species Si": [2.28, 2.36]}, "height_over_the_clean_face's_outermost_heavy_atom_ang": 0.1, "binding_energy_eV": {"r²SCAN": 279.7, "RPBE": 279.7, "PBEsol": 279.68}, "shifts": [{"from": "the substrate's own line", "eV": {"r²SCAN": -0.3, "RPBE": -0.29, "PBEsol": -0.31}, "initial-state_part_in_r²SCAN_eV": -0.41, "final-state_part_in_r²SCAN_eV": 0.11}], "in_r²SCAN": {"bader_charge_without_and_with_the_hole_e": [-0.48, -0.72], "correction_for_the_hole's_images_already_included_eV": 0.0}}, {"line": "Ru 3d5/2", "atom": "Ru8", "which_is": "surface Ru bonded to 9 Ru, and to Si and Cl of the species", "atoms_like_it_with_itself": 3, "bond_lengths_ang": {"Ru": "2.66 to 2.75", "species Si": [2.45], "species Cl": [2.47]}, "height_over_the_clean_face's_outermost_heavy_atom_ang": 0.2, "binding_energy_eV": {"r²SCAN": 279.72, "RPBE": 279.73, "PBEsol": 279.74}, "shifts": [{"from": "the substrate's own line", "eV": {"r²SCAN": -0.28, "RPBE": -0.26, "PBEsol": -0.25}, "initial-state_part_in_r²SCAN_eV": -0.25, "final-state_part_in_r²SCAN_eV": -0.03}], "in_r²SCAN": {"bader_charge_without_and_with_the_hole_e": [-0.04, -0.3], "range_of_the_like_atoms'_initial-state_shifts_from_this_one_eV": [-0.11, 0.08], "correction_for_the_hole's_images_already_included_eV": 0.0}}, {"line": "Ru 3d5/2", "atom": "Ru9", "which_is": "surface Ru bonded to 9 Ru, and to Cl of the species", "atoms_like_it_with_itself": 7, "bond_lengths_ang": {"Ru": "2.56 to 2.73", "species Cl": [2.46]}, "height_over_the_clean_face's_outermost_heavy_atom_ang": 0.0, "binding_energy_eV": {"r²SCAN": 279.7, "RPBE": 279.72, "PBEsol": 279.74}, "shifts": [{"from": "the substrate's own line", "eV": {"r²SCAN": -0.29, "RPBE": -0.27, "PBEsol": -0.25}, "initial-state_part_in_r²SCAN_eV": -0.24, "final-state_part_in_r²SCAN_eV": -0.05}], "in_r²SCAN": {"bader_charge_without_and_with_the_hole_e": [0.1, -0.19], "range_of_the_like_atoms'_initial-state_shifts_from_this_one_eV": [-0.03, 0.09], "correction_for_the_hole's_images_already_included_eV": 0.0}}, {"line": "Ru 3d5/2", "atom": "Ru10", "which_is": "surface Ru bonded to 9 Ru, and to Si of the species", "atoms_like_it_with_itself": 1, "bond_lengths_ang": {"Ru": "2.54 to 2.75", "species Si": [2.25]}, "height_over_the_clean_face's_outermost_heavy_atom_ang": -0.1, "binding_energy_eV": {"r²SCAN": 279.6, "RPBE": 279.61, "PBEsol": 279.59}, "shifts": [{"from": "the substrate's own line", "eV": {"r²SCAN": -0.4, "RPBE": -0.39, "PBEsol": -0.4}, "initial-state_part_in_r²SCAN_eV": -0.44, "final-state_part_in_r²SCAN_eV": 0.04}], "in_r²SCAN": {"bader_charge_without_and_with_the_hole_e": [-0.31, -0.58], "correction_for_the_hole's_images_already_included_eV": 0.0}}], "agreement_of_the_functionals": {"shifts_whose_sign_they_agree_on": 10, "shifts_whose_sign_they_disagree_on": 0, "their_mean_span": "0.18 eV, or 10% of the shifts' mean size"}, "clean_face's_top_atoms'_binding_energies_in_r²SCAN_eV": ["Ru bonded to 9 Ru, 0.0 Å deep: 279.65", "Ru bonded to 12 Ru, 2.0 Å deep: 280.16"], "structure": {"about": "In Å, with z along the outward normal. The atoms with lines are numbered, and the rest of the species and the slab's nearest atoms follow.", "cell_ang": [[10.788, 0.0, 0.0], [-5.394, 9.343, 0.0], [0.0, 0.0, 21.0]], "atoms": ["Si1 0.00 0.00 0.00", "Cl2 1.63 -2.78 0.17", "Si3 2.87 0.85 0.17", "Cl4 2.85 2.93 0.81", "Cl5 3.24 -0.09 1.96", "Cl6 -0.23 -0.06 2.02", "Ru7 1.56 0.57 -1.67", "Ru8 0.24 -1.81 -1.63", "Ru9 -1.06 5.24 -1.80", "Ru10 -1.14 0.56 -1.86", "Cl 5.93 1.42 0.13", "Cl -1.10 3.76 0.15", "Ru 4.38 0.56 -1.62", "Ru 7.02 0.56 -1.82", "Ru 1.60 -4.09 -1.83", "Ru 5.67 2.92 -1.79", "Ru 0.23 2.93 -1.80", "Ru -2.40 2.92 -1.82", "Ru -2.45 1.35 -3.89", "Ru -1.07 -1.01 -3.86", "Ru 2.95 2.96 -1.74", "Ru 0.27 6.03 -3.84", "Ru 2.98 -1.80 -1.77", "Ru -2.43 6.02 -3.84", "Ru 0.27 1.35 -3.87", "Ru -1.08 3.69 -3.86", "Ru 1.61 -1.00 -3.83", "Ru -1.13 -4.09 -1.80", "Ru 0.28 7.56 -1.80", "Ru 2.98 1.34 -3.82", "Ru -2.45 -1.79 -1.80", "Ru 0.25 -3.32 -3.86", "Ru 1.64 5.28 -1.82"]}, "run_times": ["the ground state of a slab in VASP, in PBEsol and then RPBE and then r²SCAN (72 atoms): 1,266 s on 16 vCPUs (AMD EPYC).", "a core hole of a slab in VASP, in PBEsol and then RPBE and then r²SCAN, 10 runs (72 atoms): 1,317 to 2,647 s each on 16 vCPUs (AMD EPYC, Intel Xeon)."]}